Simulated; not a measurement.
{"formula": "C22H26Cl2N6Pd", "space_group": "P-1", "property": "Bader charges", "method": {"name": "r²SCAN+rVV10, with Bader's analysis of the density", "program": "our DFT code", "known_error": "In our tests on over 100 crystals, our DFT code's and VASP's mean charges of an element differed by 0.01 e in the median, and by about 0.3 e at most, in perchlorates, where our DFT code's match a calculation with all the electrons."}, "notes": ["Sites are numbered by element in the order of the structure's list, and are given only where an element's atoms differ by 0.05 e or more.", "A Bader charge is not an oxidation state: in a salt it's usually smaller, and in an alloy it also counts how the atoms share the space.", "Our own script averages the atoms' charges, and gives any maximum of the density on a bond between two like atoms of a non-metal or metalloid to those atoms.", "The remaining notes are on the crystal's structure and ground state.", "In a crystal of molecules, the gap in r²SCAN+rVV10 was typically 35 to 45% narrower than by G₀W₀ in our tests."], "values": {"mean_charges_e": {"N": -0.57, "H": 0.06, "Pd": 0.58, "C": 0.11, "Cl": -0.58}, "charges_of_unlike_sites_e": {"N1": -0.83, "N2": -0.81, "N3": -0.08, "H1": 0.07, "H2": 0.07, "H3": 0.05, "H4": 0.08, "H5": 0.08, "H6": 0.06, "H7": 0.07, "H8": 0.08, "H9": 0.02, "H10": 0.07, "H11": 0.08, "H12": 0.09, "H13": 0.02, "C1": -0.04, "C2": -0.05, "C3": -0.05, "C4": -0.05, "C5": -0.05, "C6": 0.0, "C7": 0.4, "C8": 0.38, "C9": 0.34, "C10": 0.31, "C11": -0.02}, "mean_basin_volumes_Å3": {"N": 11.0, "H": 6.3, "Pd": 17.5, "C": 10.2, "Cl": 31.8}}, "structure": {"cell": {"a": 8.059, "b": 8.682, "c": 9.301, "alpha": 109.65, "beta": 115.56, "gamma": 89.36}, "sites": [["N", "2i", 0.2941, 0.2271, 0.3452], ["N", "2i", 0.3454, 0.1243, 0.5299], ["N", "2i", 0.3968, 0.2567, 0.5109], ["H", "2i", 0.0207, 0.3357, 0.4424], ["H", "2i", 0.0513, 0.7559, 0.0902], ["H", "2i", 0.1405, 0.5012, 0.9715], ["H", "2i", 0.1578, 0.9179, 0.6175], ["H", "2i", 0.1782, 0.549, 0.74], ["H", "2i", 0.1786, 0.3443, 0.1757], ["H", "2i", 0.3469, 0.4735, 0.3821], ["H", "2i", 0.3375, 0.161, 0.7615], ["H", "2i", 0.4007, 0.6673, 0.6762], ["H", "2i", 0.4288, 0.2057, 0.1159], ["H", "2i", 0.4563, -0.0021, 0.6982], ["H", "2i", 0.4392, 0.7932, 0.2236], ["H", "2i", 0.4755, 0.423, 0.1719], ["Pd", "1a", 0, 0, 0], ["C", "2i", 0.007, 0.3177, 0.5467], ["C", "2i", 0.0334, 0.7346, 0.1915], ["C", "2i", 0.0737, 0.4089, 0.8425], ["C", "2i", 0.0952, 0.4359, 0.7119], ["C", "2i", 0.098, 0.8278, 0.488], ["C", "2i", 0.1187, 0.8568, 0.3569], ["C", "2i", 0.1786, 0.0798, 0.254], ["C", "2i", 0.2125, 0.0118, 0.3792], ["C", "2i", 0.3152, 0.3533, 0.2798], ["C", "2i", 0.4299, 0.122, 0.7025], ["C", "2i", 0.4637, 0.3262, 0.2189], ["Cl", "2i", 0.2302, 0.8879, 0.9276]], "relaxed_in": "r²SCAN+rVV10", "starting_structure": "a measured one from the Crystallography Open Database"}, "ground_state": {"method": "r²SCAN+rVV10", "program": "our DFT code", "energy_above_hull_meV_per_atom": 235, "magnetic_order": "none"}, "notes_on_the_results": {"notes": ["The basins leave out 2% of the cell, where the density is under 0.001 electrons per bohr³.", "The remaining notes are on the crystal's structure and ground state.", "Its volume ends 6% smaller than in the measured structure from which it began. The calculation leaves out thermal and zero-point expansion."]}, "run_times": {"this_property": ["Our DFT code, r²SCAN+rVV10 single point with Bader charges (57 atoms, 80 k-points): 38 s on 16 vCPUs (AMD EPYC)."]}}